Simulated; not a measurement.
{"reaction": "MgCp(NEt2) → MgCp + NEt2", "what": "Loss of NEt2 from (cyclopentadienyl)(diethylamido)magnesium as a radical, in the gas", "ligands": {"Cp": "cyclopentadienyl", "NEt2": "diethylamido"}, "about": "Each species is calculated as one uncharged molecule in vacuum, in its lowest form found, whatever its form in a real solid, liquid or vapour. Molecules are chosen to fill series, and some have never been made.", "series": ["Loss of X from MgCpX as a radical, in the gas", "Loss of NEt2 from Mg(NEt2)Z as a radical, in the gas"], "method": {"program": "The DFT code, in Gaussian basis sets, with all electrons and scalar relativity (X2C).", "structures": "Shapes, conformers and spins were searched with the learned potential OrbMol-v2. The lowest few of each spin were then relaxed in PBE0-D3(BJ), which also gave the harmonic vibrations. That used x2c-TZVPPall on C and H, and the energies' basis on other atoms.", "energies": "Single points on those structures, each with a search for lower electronic states, in x2c-TZVPPall (quadruple zeta from K on) with added diffuse functions, and with no counterpoise correction. Open shells are unrestricted, and so is a singlet where that lowers it. Each species has the spin that is lowest in ωB97M-V, which is the main method. ωB97M(2) is a double hybrid.", "CCSD(T)": "On restricted Hartree–Fock orbitals, in x2c-TZVPPall, plus MP2's change on going to x2c-QZVPPall with added diffuse functions. Hf to Hg instead have cc-pwCVTZ-PP and cc-pwCVQZ-PP, with core potentials. The valence is correlated, with any shells just under it, and the rest is frozen. It isn't extrapolated to a complete basis.", "thermal_terms": "An ideal gas at 1 bar, of rigid rotors with PBE0-D3(BJ)'s unscaled harmonic vibrations. The entropy of modes under about 100 cm⁻¹ is damped by Grimme's formula. Only one conformer counts, so entropies and free energies of floppy molecules are rough. All the methods share these terms, and the spin–orbit shift.", "charges_and_bond_orders": "Intrinsic charges and spin populations come from the DFT code's own form of intrinsic atomic orbitals, and bond orders are Wiberg–Mayer indices in similar orbitals.", "spin_orbit_coupling": "Only degenerate radicals' first-order lowering is counted, from their PBE0 orbitals, or for a free atom from the DFT code's built-in PBE atom."}, "check_against_measurements": "This reaction counts as unchecked, as the check had too few cases like it. On 36 measured main-group bond enthalpies (nearly all to H, halogens or alkyls, and none of them to Ga or In), ωB97M-V is off by a mean of 10 kJ/mol (3.1%), and passes the marks that were set beforehand.", "check_of_the_search": "Of 139 random reactions that were searched again, with 2.5 times the effort and other random starts, 0 of 263 species and 2 of 32 saddles came out over 4 kJ/mol lower. The largest fall in a barrier was 41 kJ/mol (13%). The reaction enthalpies moved by a mean of 0.1 kJ/mol (0.04%). That leaves out 1 whose repeat hadn't ended.", "products_less_reactants": {"enthalpy_at_298_K_kJ_per_mol": {"ωB97M-V": 301.9, "PBE0-D3(BJ)": 276.2, "r²SCAN-D4": 269.2, "ωB97M(2)": 288.1, "CCSD(T)": 300.5}, "agreement": "The 5 values agree on its sign. They span 33 kJ/mol, or 11% of ωB97M-V's.", "its_parts_kJ_per_mol": {"ωB97M-V electronic energy": 310.3, "spin–orbit shift": 0.0, "PBE0-D3(BJ) zero-point energy": -8.4, "heating to 298 K": 0.0}, "PBE0-D3(BJ)_entropy_at_298_K_J_per_mol_K": 161, "ωB97M-V_Gibbs_energy_at_1_bar_kJ_per_mol": {"298 K": 254, "500 K": 219, "700 K": 184}, "D3(BJ)_dispersion's_part_of_PBE0's_value_kJ_per_mol": 16.7}, "the_broken_bond_in_PBE0-D3(BJ)": {"ligand": "NEt2", "distances_Å": {"Mg–N": 1.91}, "bond_order": 0.42, "relaxed_force_constant_N_per_m": 248, "ligand's_intrinsic_charge_e": -0.77, "ligand's_Bader_charge_e": -0.85, "electronic_energy_to_part_the_unrelaxed_fragments_kJ_per_mol": 287, "their_relaxation_afterwards_kJ_per_mol": {"the rest": -1, "the ligand": -3}}, "ceilings_on_the_rate": {"method": "A rough ceiling, as no path was searched: the equilibrium constant, times the rate at which the two products would rejoin if every collision of hard spheres 5 Å across did so, and at most kT/h. A barrier to rejoining, a change of spin or the need to line up makes the real rate lower, perhaps by powers of ten. It's the forward rate alone, in the high-pressure limit, so a small molecule at a reactor's pressure can be far slower, and a surface far faster. The rates aren't checked against measurements, and an error of 10 kJ/mol changes one 8-fold at 300 °C. The methods share their entropies, whose error can be tenfold too, and isn't in the spread.", "200 °C": {"log10_of_the_rate_per_s": {"ωB97M-V": -14.9, "PBE0-D3(BJ)": -12.1, "r²SCAN-D4": -11.3, "ωB97M(2)": -13.4, "CCSD(T)": -14.7}, "spread_across_methods_in_powers_of_ten": 3.6, "in_ωB97M-V": {"set_by": "the products' parting", "ΔH_kJ_per_mol": 300, "log10_of_the_prefactor_of_exp(−ΔH/RT)_per_s": 18.2}}, "300 °C": {"log10_of_the_rate_per_s": {"ωB97M-V": -9.0, "PBE0-D3(BJ)": -6.7, "r²SCAN-D4": -6.1, "ωB97M(2)": -7.8, "CCSD(T)": -8.9}, "spread_across_methods_in_powers_of_ten": 3.0, "in_ωB97M-V": {"set_by": "the products' parting", "ΔH_kJ_per_mol": 299, "log10_of_the_prefactor_of_exp(−ΔH/RT)_per_s": 18.2}}, "400 °C": {"log10_of_the_rate_per_s": {"ωB97M-V": -4.9, "PBE0-D3(BJ)": -3.0, "r²SCAN-D4": -2.4, "ωB97M(2)": -3.9, "CCSD(T)": -4.8}, "spread_across_methods_in_powers_of_ten": 2.5, "in_ωB97M-V": {"set_by": "the products' parting", "ΔH_kJ_per_mol": 298, "log10_of_the_prefactor_of_exp(−ΔH/RT)_per_s": 18.2}}}, "species": [{"species": "MgCp(NEt2)", "name": "(cyclopentadienyl)(diethylamido)magnesium", "formula": "C9H15MgN", "spin": "singlet", "starts_relaxed": {"by the learned potential": 32, "by DFT, until clearly higher": 1}, "in_PBE0-D3(BJ)": {"bonds_to_the_centre": [{"ligand": "Cp", "count": 1, "binds": "by 5 of its 5 possible donor atoms", "distances_Å": {"Mg–C": [2.313, 2.314, 2.315, 2.315, 2.316]}, "sum_of_those_bonds'_orders": 0.29, "ligand's_intrinsic_charge_e": -0.9}, {"ligand": "NEt2", "count": 1, "distances_Å": {"Mg–N": 1.91}, "bond_order": 0.42, "relaxed_force_constant_N_per_m": 248, "ligand's_intrinsic_charge_e": -0.77}], "angles_degrees": {"Cp–Mg–N": [180]}, "centre's_charge_e": {"intrinsic": 1.67, "Bader": 1.69}, "dipole_moment_D": 0.5, "highest_filled_level_eV": -5.14, "orbital_gap_eV": 4.82, "zero_point_energy_kJ_per_mol": 580.4, "entropy_at_298_K_J_per_mol_K": 470, "strongest_harmonic_infrared_bands_[cm⁻¹,km/mol]": [[802, 285], [1226, 182], [2913, 180], [2921, 275], [3120, 78]], "atoms_Å": "Mg 0.000 0.000 0.000; C -0.243 -0.097 2.300; C 0.986 0.546 2.020; C 0.703 1.753 1.338; C -0.701 1.855 1.195; C -1.285 0.712 1.790; H -0.364 -1.031 2.829; H 1.967 0.189 2.297; H 1.429 2.477 1.001; H -1.234 2.671 0.730; H -2.343 0.503 1.859; C -1.221 0.863 -2.660; C -0.503 -0.454 -2.877; N 0.099 -0.929 -1.666; C 0.788 -2.174 -1.840; C 1.413 -2.647 -0.544; H -0.524 1.634 -2.313; H -2.017 0.755 -1.914; H -1.684 1.231 -3.577; H 0.251 -0.318 -3.673; H -1.225 -1.187 -3.281; H 1.581 -2.091 -2.606; H 0.106 -2.961 -2.212; H 0.648 -2.795 0.227; H 2.141 -1.916 -0.172; H 1.939 -3.595 -0.666"}}, {"species": "MgCp", "name": "(cyclopentadienyl)magnesium", "formula": "C5H5Mg", "spin": "doublet", "⟨S²⟩_in_ωB97M-V": 0.75, "starts_relaxed": {"by the learned potential": 24, "by DFT, until clearly higher": 1}, "in_PBE0-D3(BJ)": {"bonds_to_the_centre": [{"ligand": "Cp", "count": 1, "binds": "by 5 of its 5 possible donor atoms", "distances_Å": {"Mg–C": [2.349, 2.349, 2.351, 2.352, 2.353]}, "sum_of_those_bonds'_orders": 0.27, "ligand's_intrinsic_charge_e": -0.94}], "centre's_charge_e": {"intrinsic": 0.94, "Bader": 0.89}, "centre's_intrinsic_spin_population": 0.94, "dipole_moment_D": 0.46, "highest_filled_level_eV": -4.89, "orbital_gap_eV": 2.96, "zero_point_energy_kJ_per_mol": 219.4, "entropy_at_298_K_J_per_mol_K": 295, "strongest_harmonic_infrared_bands_[cm⁻¹,km/mol]": [[383, 48], [802, 247], [1033, 30], [1156, 8], [1470, 5]], "atoms_Å": "Mg 0.000 0.000 0.000; C -0.815 2.184 -0.316; C 0.221 2.251 0.643; C 1.426 1.867 0.013; C 1.135 1.562 -1.337; C -0.250 1.758 -1.540; H -1.852 2.436 -0.150; H 0.114 2.563 1.672; H 2.402 1.834 0.474; H 1.850 1.255 -2.087; H -0.779 1.628 -2.472"}}, {"species": "NEt2", "name": "diethylaminyl radical", "formula": "C4H10N", "smiles": "CC[N]CC", "spin": "doublet", "⟨S²⟩_in_ωB97M-V": 0.754}], "run_times": ["search over shapes, conformers and spins, with the learned potential OrbMol-v2, 3 runs (11 to 26 atoms): 19 to 117 s each on 4 vCPUs (AMD EPYC, Intel Xeon).", "PBE0-D3(BJ) relaxations and vibrations, in the DFT code (26 atoms): 132 s on 16 vCPUs (AMD EPYC).", "single points in four functionals, with PBE0's charges and bond orders, in the DFT code (26 atoms): 148 s on 16 vCPUs (AMD EPYC).", "PBE0-D3(BJ) relaxations and vibrations, in the DFT code, 2 runs (11 to 15 atoms): 46 to 48 s each on 4 vCPUs (AMD EPYC).", "single points in four functionals, with PBE0's charges and bond orders, in the DFT code, 2 runs (11 to 15 atoms): 64 to 67 s each on 4 vCPUs (AMD EPYC).", "CCSD(T) in a triple-zeta basis, and MP2 in a quadruple-zeta one, in the DFT code (26 atoms): 31 s on one H200.", "CCSD(T) in a triple-zeta basis, and MP2 in a quadruple-zeta one, in the DFT code, 2 runs (11 to 15 atoms): 84 to 129 s each on 16 vCPUs (AMD EPYC).", "PBE0-D3(BJ) single points of the two unrelaxed fragments, in the DFT code (11 atoms): 8 s on 8 vCPUs (AMD EPYC)."]}